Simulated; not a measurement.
{"formula": "CdTe", "space_group": "P6_422", "property": "Seebeck coefficient against doping and temperature", "of": {"carriers": "electrons"}, "method": {"name": "Boltzmann equation at a constant relaxation time, on HSE06's bands with spin–orbit coupling, as our own script fitted them to its levels and r²SCAN's", "program": "The DFT code and BoltzTraP2 26.3.1", "known_error": "In our tests on 16 doped crystals with gaps under 1 eV in r²SCAN, it missed 66 measured coefficients by 20 μV/K in the median, and nine in ten by under 70. Our checks add no k-points between the lines that a note describes, so a value can occasionally be off by several times what they show, above all where many bands cross near an edge, as in a supercell."}, "notes": ["Each mass is that of one parabolic band with as many electrons and the same conductivity or Seebeck coefficient.", "The values without an axis are for grains of all orientations side by side.", "While one sign of carrier conducts, the coefficient depends on how the relaxation time changes with energy, and not on its length. The second set of values has scattering in proportion to the density of states, which in doped crystals missed measurements by more, nearly always falling short, and sometimes had the wrong sign.", "The highest power factor is sought among the dopings of 10¹⁷ to 10²¹ per cm³ that give the coefficient the carriers' own sign, and leave the Fermi level within 0.5 eV of the gap.", "Doping only moves the Fermi level in the static crystal's bands, which is crude at 10²¹ per cm³. Phonon drag and polarons are left out, and whether the crystal can be so doped or so heated isn't calculated.", "The remaining notes are on the crystal's structure and ground state.", "A real form can lie above another if it is made at high pressure or temperature. DFT can also misrank two forms, as r²SCAN puts rutile above anatase, and hcp Co above bcc.", "Without spin–orbit coupling, a narrow gap in r²SCAN+rVV10 of a compound of Sb, Te, Hg or Tl can be too wide as well as too narrow."], "values": {"net_doping_per_cm3": [1e+18, 1e+19, 1e+20, 1e+21], "seebeck_coefficient_microvolt_per_K": {"300 K": [-174, -53, null, null], "600 K": [-260, -102, null, null], "900 K": [-313, -144, null, null]}, "seebeck_coefficient_with_scattering_by_density_of_states_microvolt_per_K": {"300 K": [null, -24, null, null], "600 K": [-204, -54, null, null], "900 K": [-253, -85, null, null]}, "seebeck_coefficient_by_axis_microvolt_per_K": {"a": {"300 K": [-174, -54, null, null], "600 K": [-261, -103, null, null], "900 K": [-316, -145, null, null]}, "c": {"300 K": [null, -52, null, null], "600 K": [-258, -100, null, null], "900 K": [-310, -142, null, null]}}, "conductivity_over_relaxation_time_1e18_per_ohm_m_s": {"300 K": [0.34, 2.8, null, null], "600 K": [0.31, 2.7, null, null], "900 K": [0.29, 2.6, null, null]}, "conductivity_over_relaxation_time_by_axis_1e18_per_ohm_m_s": {"a": {"300 K": [0.31, 2.6, null, null], "600 K": [0.29, 2.5, null, null], "900 K": [0.27, 2.4, null, null]}, "c": {"300 K": [null, 3.2, null, null], "600 K": [0.36, 3.1, null, null], "900 K": [0.33, 2.9, null, null]}}, "undoped_seebeck_coefficient_microvolt_per_K": {"600 K": -418, "900 K": -281}, "undoped_seebeck_coefficient_with_scattering_by_density_of_states_microvolt_per_K": {"600 K": -668, "900 K": -441}, "undoped_seebeck_coefficient_by_axis_microvolt_per_K": {"a": {"600 K": -533, "900 K": -360}, "c": {"600 K": null, "900 K": -174}}, "undoped_conductivity_over_relaxation_time_1e18_per_ohm_m_s": {"600 K": 0.0014, "900 K": 0.035}, "undoped_conductivity_over_relaxation_time_by_axis_1e18_per_ohm_m_s": {"a": {"600 K": 0.0012, "900 K": 0.03}, "c": {"600 K": 0.0019, "900 K": 0.044}}, "undoped_carriers_of_each_sign_per_cm3": {"600 K": 3700000000000000.0, "900 K": 9.9e+16}, "fermi_level_above_the_conduction_band_bottom_eV": {"300 K": [0.03, 0.19, null, null], "600 K": [-0.01, 0.18, null, null], "900 K": [-0.08, 0.15, null, null]}, "conductivity_mass_in_electron_masses": {"300 K": [0.082, 0.099, null, null], "600 K": [0.09, 0.1, null, null], "900 K": [0.098, 0.11, null, null]}, "seebeck_mass_in_electron_masses": {"300 K": [0.076, 0.083, null, null], "600 K": [0.079, 0.086, null, null], "900 K": [0.084, 0.089, null, null]}, "highest_power_factor_over_relaxation_time_1e10_W_per_m_K2_s": {"300 K": 1.1, "600 K": 2.9, "900 K": 5.3}, "doping_at_that_power_factor_per_cm3": {"300 K": 2e+18, "600 K": 6e+18, "900 K": 1e+19}, "seebeck_coefficient_at_that_power_factor_microvolt_per_K": {"300 K": -134, "600 K": -134, "900 K": -132}, "gap_of_these_bands_eV": 0.81}, "structure": {"cell": {"a": 4.526, "c": 10.426}, "sites": [["Cd", "3c", 0.5, 0, 0], ["Te", "3d", 0.5, 0, 0.5]], "relaxed_in": "r²SCAN+rVV10", "starting_structure": "a calculated one from the Materials Project"}, "ground_state": {"method": "r²SCAN+rVV10", "program": "dft", "energy_above_hull_meV_per_atom": 72, "magnetic_order": "none"}, "notes_on_the_results": {"notes": ["The bands are r²SCAN's, corrected by a fit to HSE06's own levels at 37 k-points. Near the edges the fit misses a point that is left out of it by about 2 meV, on average.", "The bands have a gap of 0.81 eV, against a gap of 0.57 eV in r²SCAN with spin–orbit coupling.", "Within 0.3 eV of their bottom, the conduction bands have minima at Γ (one valley).", "The sums count the calculated bands' states within 1.2 eV of the band edges, with BoltzTraP2's limit on the Fermi function's argument (fd._FD_XMAX) set to 60. For the second set, our script finds the mean squared velocity at each energy in bins of 0.005 meV, on up to eight randomly shifted k-meshes.", "BoltzTraP2 interpolated the bands from 1,098 k-points that symmetry leaves distinct, and misses further points near the edges by about 1 meV. The crystal's lattice planes lie up to 10.4 Å apart, so each k-point near a band edge was put on a line of 12 across the zone, at right angles to those planes. As a check, the sums were repeated with lines of half as many, and with a Fourier series that is smoother from one line to the next, each time with other random shifts. That changes the given tables of Seebeck coefficients and conductivities by 5% or less, with a coefficient's size taken as at least 86 μV/K and at most 500. Any that it changes by over 5%, or doesn't give, is null, as is an axis's coefficient wherever its conductivity is. So is any mass or power factor that rests on one, or itself changes by over 10%, or whose best doping isn't settled.", "The undoped values hang on the gap, and the coefficient above all on the assumption that electrons and holes have the same relaxation time. At 600 and 900 K they hold only for a perfect crystal, since a real one's defects can outnumber so few carriers. At 300 K so few carriers cross the gap that they aren't given.", "A Seebeck coefficient is also null where the Fermi level would lie over 0.5 eV beyond the gap, which wasn't calculated.", "The remaining notes are on the crystal's structure and ground state.", "The crystal's relaxation began in space group P3_121 with 6 atoms in the primitive cell, and ended within 0.03 Å of the higher symmetry of space group P6_422.", "The crystal lies 72 meV per atom above another structure of this formula, a measured one (COD 9008840) in space group F-43m."]}, "run_times": {"this_property": ["r²SCAN single point, 2 runs (6 atoms): 9 s (75 k-points) and 12 s (243 k-points) on 4 vCPUs (AMD EPYC).", "r²SCAN single point with band energies, 2 runs (6 atoms, 144 k-points): 11 s (bands at 6 k-points) and 19 s (bands at 70 k-points) on 4 vCPUs (AMD EPYC).", "r²SCAN+SOC single point with band energies, 11 runs (6 atoms, 144 k-points): from 13 s (bands at 25 k-points) to 76 s (bands at 137 k-points) on 16 vCPUs, summing to 8.6 min.", "r²SCAN+SOC single point with band energies (6 atoms, 144 k-points, bands at 7 k-points): 36 s on 4 vCPUs (AMD EPYC).", "Gaussian-process model of a hybrid's correction to the bands, 3 runs: 1 to 2 s each on 4 vCPUs (AMD EPYC), summing to 5 s.", "HSE06+SOC single point with band energies, 2 runs (6 atoms, 36 k-points, light settings): 3.2 min (bands at 12 k-points) and 4.0 min (bands at 18 k-points) on 16 vCPUs (AMD EPYC).", "BoltzTraP2, band interpolation and Boltzmann transport, 3 runs (6 atoms, 12 bands): from 29 s to 61 s (both of those: 1,098 irreducible k-points) on 4 vCPUs (AMD EPYC), summing to 2.4 min.", "BoltzTraP2, band interpolation and search for valleys (6 atoms, 12 bands, 281 irreducible k-points): 15 s on 4 vCPUs (AMD EPYC).", "Together these used 4.5 vCPU-hours."]}}